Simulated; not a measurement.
{"formula": "Na2Ba2UO2S4", "space_group": "P-1", "property": "vacancy", "of": {"defect": "O vacancy", "charge": 0}, "method": {"name": "r²SCAN supercell, relaxed in a fixed cell", "program": "dft", "known_error": "In 25 pure metals the vacancy's energy was 0.3 eV from the measured one on average and up to 1.1 eV off, and O's in twelve oxides 0.8 eV and up to 1.9; no alloy or metallic compound was checked, and of magnetic compounds only two oxides, whose O vacancies were 0.3 and 0.9 eV too high."}, "notes": ["It is in a supercell of 66 atoms that repeats every 11.3 Å.", "In the compound the chemical potential of O is at most its element's, and wherever it is lower, the vacancy costs less by as much.", "Only the neutral defect was calculated, though in a crystal with a gap a charged one may cost less.", "The values leave out spin–orbit coupling.", "The remaining notes are on the crystal's structure and ground state.", "The gap in r²SCAN is typically 20 to 30% too narrow, by our tests."], "values": {"formation_energy_with_its_atom_put_in_its_element_eV": 4.66, "the_same_with_no_atom_moved_eV": 4.99, "element_as": "O₂ molecules", "change_of_net_moment_muB": null}, "structure": {"cell": {"a": 6.394, "b": 6.744, "c": 6.793, "alpha": 81.21, "beta": 67.13, "gamma": 72.77}, "sites": [["Na", "2i", 0.1291, 0.4063, 0.2104], ["Ba", "2i", 0.4187, 0.8095, 0.3247], ["U", "1a", 0, 0, 0], ["O", "2i", 0.2353, 0.0845, 0.0445], ["S", "2i", 0.1016, 0.1988, 0.6177], ["S", "2i", 0.319, 0.6576, 0.8196]], "relaxed_in": "r²SCAN", "starting_structure": "a measured one from the Crystallography Open Database"}, "ground_state": {"method": "r²SCAN", "program": "dft", "energy_above_hull_meV_per_atom": 0, "magnetic_order": "none"}, "notes_on_the_results": {"notes": ["Relaxing moves the nearest atom, U, by 0.11 Å outwards.", "It has a net moment of 0.20 μB. This cell's electrons don't divide between the spins in whole numbers, as a lone defect's would, so its moment is unsure. Some of its spins oppose each other, with up to 0.9 μB on one atom. The largest moments of single atoms, up to 0.9 μB, are on 1 uranium at 1.9 Å and 1 uranium at 6.0 Å from the empty site. No start put an electron on a chosen atom, so other placements may be lower. The crystal's gap in r²SCAN is 1.43 eV, and the vacancy leaves 1.0 electrons in it, about 0.5 eV above the valence band, and 1.0 electrons in levels about 0.2 eV under the conduction band. In so small a cell, the vacancy's energy can lie 0.5 eV from a lone one's.", "A learned potential (PET-OMat) gave DFT its first guess, and found no other low minimum by pushing the atoms around this vacancy. From the undistorted crystal, DFT reached the same energy."]}, "run_times": {"this_property": ["The learned potential PET-OMat, relaxations of a supercell with a vacancy (65 atoms, 1 defect position): 56 s on 16 vCPUs (AMD EPYC).", "r²SCAN relaxation in a fixed cell, 5 runs (4 k-points): from 23 s (66 atoms, 5 steps) to 5.4 min (65 atoms, spin-polarised, 18 steps) on 16 vCPUs (AMD EPYC), summing to 11 min.", "r²SCAN single point, 6 runs (65 atoms, spin-polarised): from 43 s (4 k-points) to 84 s (12 k-points) on 16 vCPUs (AMD EPYC), summing to 5.5 min.", "r²SCAN single point, 2 runs (11 atoms): 11 s (24 k-points) and 17 s (72 k-points) on 4 vCPUs (AMD EPYC).", "Together these used 4.8 vCPU-hours.", "Its runs, timed or not, include those on the perfect crystal, but not any shared ones behind its element's energy."]}}